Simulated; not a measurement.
{"formula": "Sr2Pt4AuGe3", "space_group": "P-4m2", "property": "orbital make-up of the electronic states", "method": {"name": "r²SCAN, with Löwdin's projections of the states", "program": "our DFT code", "known_error": "In our tests on 61 crystals, our DFT code and VASP agreed within 0.05 eV on a centre and 1 point on a share nine times in ten, but another choice of orbitals often changes a share by 10 to 60% of itself, and typically moves a centre by 0.1 eV, or by 0.3 for an early metal's d and 0.7 for a metal's p."}, "notes": ["Our DFT code projects the states on free atoms' orbitals, made orthogonal by Löwdin's method, and our own script averages over energy, so counts and shares are approximate.", "A shell's centre is the mean energy of the middle 80% of its filled states, over all its element's atoms, and its marks are the means around their 10% and 90% points. Its count includes its share of the bonds, so a formally empty shell has one too.", "Energies are from the Fermi level, and states are counted down to −12 eV, or −17 for Ge 4s and Ge 4p. A shell may have gaps between its marks, so its centre is a mean and needn't be a level. Weight in a distant band can pull a mark far out, and the centre too.", "Densities of states are of both spins, and are converged to about 5%, except beside narrow peaks and in dips. Those at the Fermi level are averaged over about 0.1 eV, so beside a steep edge they take in its tail.", "The rest of the states lies in shells that aren't named, such as most elements' outer s, or in no orbital, as between the atoms. Most metals' empty p shells aren't projected on, so their neighbours' counts and shares take in part of that weight.", "The empty d shell of Sr is projected on for the shares, and not for the counts.", "The d shell of Sr is wide enough to take in part of the neighbours' states, so its weight at the Fermi level can be too high.", "These states are calculated without spin–orbit coupling, which would split Au 5d and Pt 5d."], "structure": {"cell": {"a": 4.453, "c": 10.181}, "sites": [["Sr", "2g", 0, 0.5, 0.2544], ["Pt", "1a", 0, 0, 0], ["Pt", "1b", 0.5, 0.5, 0], ["Pt", "2g", 0, 0.5, 0.6437], ["Au", "1c", 0.5, 0.5, 0.5], ["Ge", "1d", 0, 0, 0.5], ["Ge", "2g", 0, 0.5, 0.8814]], "relaxed_in": "r²SCAN", "starting_structure": "a calculated one from the Alexandria database"}, "values": {"filled_shells": {"Pt 5d": {"electrons_per_atom": 9.1, "centre_eV": -3.5, "lower_mark_eV": -5.4, "upper_mark_eV": -1.7}, "Au 5d": {"electrons_per_atom": 9.7, "centre_eV": -4.52, "lower_mark_eV": -5.7, "upper_mark_eV": -2.0}, "Ge 4s": {"electrons_per_atom": 1.6, "centre_eV": -9.07, "lower_mark_eV": -10.6, "upper_mark_eV": -2.5}, "Ge 4p": {"electrons_per_atom": 3.0, "centre_eV": -3.78, "lower_mark_eV": -6.1, "upper_mark_eV": -0.5}}, "states_at_the_fermi_level_per_eV_per_atom": 0.44, "mean_states_per_eV_per_atom_in_ranges_from_the_fermi_level": {"−1.5 to 0 eV": 0.46, "−0.3 to 0 eV": 0.46, "0 to 0.3 eV": 0.47, "0 to 1.5 eV": 0.4}, "shares_at_the_fermi_level_percent": {"Ge 4p": 34, "Pt 5d": 31, "Sr 4d": 16, "Ge 4s": 4, "Au 5d": 3, "the rest": 12}, "states_at_the_fermi_level_per_eV_per_atom_of_its_element": {"Sr 4d": 0.35, "Pt 5d": 0.34, "Au 5d": 0.14, "Ge 4s": 0.057, "Ge 4p": 0.51}}, "ground_state": {"method": "r²SCAN", "program": "our DFT code", "energy_above_hull_meV_per_atom": 48, "magnetic_order": "none"}, "notes_on_the_results": {"notes": ["Within 1.5 eV of the Fermi level the density of states, per eV and atom and averaged over about 0.1 eV, is highest (0.67) at −1.45 eV. Within 1.5 eV of the Fermi level it is lowest (0.31) at −1.05 eV."]}, "run_times": {"this_property": ["Our DFT code, r²SCAN single point with density of states, 2 runs (10 atoms, 256 k-points, 1,575-point k-mesh for the density of states): 36 to 37 s each on 16 vCPUs (AMD EPYC).", "Of these, the runs added for the analysis of the shells (methods run: r²SCAN) used 9.9 vCPU-minutes.", "Of these, the runs added for the analysis of the Fermi level (methods run: r²SCAN) used 9.6 vCPU-minutes.", "A calculation may also rest on runs that weren't added for it."]}}